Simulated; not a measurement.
{"formula": "AgMg2GaTe4", "space_group": "I-42m", "property": "point defect", "of": {"defect": "Ag on Mg's site"}, "method": {"name": "r²SCAN+rVV10 supercell at one k-point, searched from several starting structures in PBEsol, corrected for its size, and set against HSE06's band edges", "program": "VASP 6.6.1, with our DFT code for the band edges and the permittivity, and pydefect 0.10.1 for the correction", "known_error": "This sort of defect wasn't checked systematically, but donors' levels deeper than 0.1 eV were 0.4 eV from measured ones on average, and anion vacancies' 0.6 eV; formation energies were 0.5 eV off for Schottky and Frenkel pairs, nearly all in halides, and a like calculation of neutral oxygen vacancies was 0.8 eV off."}, "notes": ["Charges from +3 to −3 were calculated, in a supercell of 48 atoms whose images lie 11.9 Å apart. There, at one mean-value k-point, away from Γ, VASP relaxed 21 defect structures with PBEsol, and then, with r²SCAN+rVV10, the best at each charge that the defect held. A relaxation stops, often at its first step in the second functional, once it is predicted to gain under 4 meV more in the first or 8 meV in the second, and that gain is counted. One that runs out of steps may have up to 50 meV left. The size correction (after Kumagai and Oba) uses a static permittivity of 8.9.", "Where Ag has a partly filled d or f shell, its levels are less sure, since r²SCAN misplaces such a shell.", "The remaining notes are on the crystal's structure and ground state.", "r²SCAN+rVV10 puts Cu's and Ag's filled d levels too high, so such a compound's gap is typically 0.6 to 1.1 eV too narrow, and can close.", "With spin–orbit coupling a gap in r²SCAN+rVV10 is usually too narrow, so it needn't be nearer the real one than the gap without."], "caution": "Some of these results are doubtful; see the notes after them.", "values": {"host_band_gap_eV": 2.18, "stable_charges": [0, -1], "transition_levels": [{"charges": "0/-1", "above_valence_band_eV": 0.57, "below_conduction_band_eV": 1.61}], "formation_energy_with_fermi_level_at_valence_band_top_eV": {"+2": 1.22, "+1": 0.77, "0": 0.65, "-1": 1.22}, "formation_energy_with_fermi_level_in_mid_gap_eV": 0.13, "growth_for_these_energies": {"favours_the_defect": "most", "chemical_potentials_from_elements_at_0_K_eV": {"Ag": -0.08, "Mg": -1.97}, "in_equilibrium_with": ["the phases into which the crystal would decompose, in its place", "solid MgTe from the Materials Project", "solid Ag₂Te from the Materials Project", "solid MgTe₂ from the Materials Project"]}, "opposite_growth": {"chemical_potentials_from_elements_at_0_K_eV": {"Ag": 0.0, "Mg": -1.69}, "in_equilibrium_with": ["the phases into which the crystal would decompose, in its place", "solid MgTe from the Materials Project", "solid AgGaTe₂ from the Materials Project", "solid GaTe from the Materials Project"], "adds_to_formation_energy_eV": 0.21}, "unpaired_electrons": {"0": 1, "-1": 0}, "capture_of_a_carrier": {"charge_before": 0, "captures": "electron", "zero_phonon_line_eV": 1.61, "relaxation_energy_eV": 0.09, "mean_phonon_energy_meV": null, "huang_rhys_factor": null, "classical_barrier_to_nonradiative_capture_eV": null, "emission_peak_if_radiative_eV": 1.52, "emission_width_at_300_K_eV": 0.16}}, "structure": {"cell": {"a": 6.403, "c": 12.398}, "sites": [["Ag", "2a", 0, 0, 0], ["Mg", "4d", 0, 0.5, 0.25], ["Ga", "2b", 0, 0, 0.5], ["Te", "8i", 0.2383, 0.2383, 0.3792]], "relaxed_in": "r²SCAN+rVV10", "starting_structure": "a calculated one from the Alexandria database"}, "ground_state": {"method": "r²SCAN+rVV10", "program": "our DFT code", "energy_above_hull_meV_per_atom": 15, "magnetic_order": "none"}, "notes_on_the_results": {"notes": ["Aligned by the mean electrostatic potential, HSE06's valence-band top lies 0.29 eV below r²SCAN+rVV10's, and its conduction-band bottom 0.16 eV above r²SCAN+rVV10's, whose gap is 1.73 eV with the supercell's settings. These values leave out spin–orbit coupling, which narrows the ground state's gap by 0.20 eV. Unless it is said below, a deep level stays put while those edges move, so its depth changes by that edge's shift.", "No positive state was found to be stable in the gap (though the crossing (+1/0) lies only 0.11 eV inside the valence band).", "At a charge of −1, it has 4 Te at 2.77 Å, where Mg had 4 Te at 2.78 Å. At a charge of 0, with one unpaired electron and 57% of the atoms' spin on five Te and one Ag, it has 4 Te at 2.76 Å, where Mg had 4 Te at 2.78 Å.", "These energies put the crystal 15 meV per atom above its competing phases of other formulas, which is within the functional's error, so it is taken as level with them, which narrows the chemical potentials' range or fixes them.", "At a charge of 0 the defect can capture an electron from the conduction-band bottom, which frees 1.61 eV. The atoms then move, by 1.3 amu^½ Å in mass-weighted distance, and give 0.09 eV to phonons, so the emission peaks at 1.52 eV. Of that relaxation, 0.05 eV is the correction for the cell's size, mostly for the ions' polarisation beyond it. The motion and its forces are only those within the cell. They relax too little within the cell for the phonons' energy to be told from noise, but by a classical estimate the band is 0.16 eV wide at half its height at 300 K. As it came, that energy is 23 meV, for a Huang–Rhys factor of 3.8, which is only for information. The two states' parabolas cross 6.7 eV up, which is the classical barrier to capture without light. Any error in HSE06's gap passes into these energies. This isn't the light of a transition within Ag's own d or f shells, which wasn't calculated. With so little relaxation the barrier can't be told from noise either. In our tests in GaN, this method's emission peaks were 0.15 to 0.9 eV too low.", "Where this defect's charge is −3, an atom has left its site, or a carrier lies some way off, so the defect has no clear centre. The size correction's point charge is then put at whichever of several places, among the defect's parts, makes the correction largest. One point charge describes so extended a defect only roughly, so that energy and its levels are less sure.", "These further numbers aren't settled. At a charge of 0 the search for a trapped hole found one that is bound by 0.57 eV, but only 17% of it lies on its leading atom. The distortion that traps the hole costs 0.10 eV, so that its light would peak at 1.51 eV.", "With the Fermi level near enough to the conduction-band bottom its energy may be below zero, and if so it would form until it had pushed the Fermi level back.", "At a charge of +2 and +1, where it isn't stable, the last carriers may be the band's own, which only so small a cell holds near the defect. Only the nearest neighbours are listed, so longer bonds may be left out.", "Any figure here that rests on the energy at a charge of −3 may be only rough. The size correction takes the defect for one point charge, which fits at least one of its states there poorly.", "At one or more charges, the potentials at the distant atoms, on which the correction for the supercell's size is aligned, disagree among themselves. So that correction is unusually uncertain there, and the values that it's likeliest to spoil aren't given."]}, "run_times": {"this_property": ["Our DFT code, r²SCAN single point, 2 runs (8 atoms): 10 s (36 k-points) and 12 s (147 k-points) on 4 vCPUs (AMD EPYC).", "Our DFT code, r²SCAN single point with band energies, 3 runs (8 atoms): from 8 s (36 k-points, bands at 3 k-points) to 14 s (36 k-points, bands at 39 k-points) on 4 vCPUs (AMD EPYC), summing to 35 s.", "Our DFT code, HSE06 single point with band energies (8 atoms, 75 k-points, bands at 2 k-points): 93 s on 16 vCPUs (AMD EPYC).", "Our DFT code, r²SCAN DFPT Γ-point phonons, permittivity and Born charges with their ground state (8 atoms, 75 k-points, 7×7×7 k-mesh for the density and further k-points of its own for the field's response): 78 s on 16 vCPUs (AMD EPYC).", "pydefect, finite-size charge corrections, 33 runs: 2 to 3 s each on 4 vCPUs, summing to 74 s.", "Its runs, timed or not, include those on the perfect crystal, and any on an element, but not those behind its hull of competing phases."]}}